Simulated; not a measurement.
{"formula": "TaN", "space_group": "P-62m", "property": "dilute substitutional solute", "of": {"solute": "W"}, "method": {"name": "r²SCAN supercell, relaxed in a fixed cell and corrected for its strain", "program": "dft", "known_error": "In pure non-magnetic metals, plain r²SCAN missed 22 measured heats of solution by 0.13 eV on average and up to 0.5, 32 changes of volume by 0.6 Å³ and up to 3.8, with transition metals' the worst, and 18 bindings with a vacancy by 0.07 eV and up to 0.2, and all three heats at saturation were 0.3 to 0.7 eV too high; no compound was checked."}, "notes": ["One atom of W took the place of one of Ta or N in a supercell of 72 atoms that repeats every 10.2 Å, and the atoms were relaxed in the fixed cell. Each of three unlike sites was calculated.", "No site between the atoms was calculated. Each relaxation kept its starting symmetry, so a lower form with less would have been missed. Zero-point motion and the entropy of vibrations are left out.", "An element's sites are numbered in the order in which the structure lists them.", "The values leave out spin–orbit coupling."], "values": {"replaces": "Ta", "site": ["Ta", "1a", 0, 0, 0], "heat_of_solution_from_its_element_eV": 0.31, "chemical_potential_of_the_replaced_atom_for_that_heat_from_its_element_eV": -1.69, "heat_of_solution_at_saturation_eV": 0.31, "change_of_volume_Å3_per_solute_atom": -0.9}, "structure": {"cell": {"a": 5.201, "c": 2.908}, "sites": [["Ta", "1a", 0, 0, 0], ["Ta", "2d", "1/3", "2/3", 0.5], ["N", "3f", 0.3923, 0, 0]], "relaxed_in": "r²SCAN", "starting_structure": "a measured one from the Crystallography Open Database"}, "ground_state": {"method": "r²SCAN", "program": "dft", "energy_above_hull_meV_per_atom": 0, "magnetic_order": "none"}, "notes_on_the_results": {"notes": ["Its heat of solution on Ta1 is 0.31 eV, counted from bcc W (space group Im-3m). That is for the growth of the host that favours the solute most, with a chemical potential, counted from the element at 0 K, of −1.69 eV for Ta, in equilibrium with N₂ gas at 1000 K and 1 bar. It would be 1.05 eV on Ta2 and 9.92 eV on N, in the growth that favours each. None of the compounds of W that were calculated would form first in that growth, so the heat at saturation is the same. The higher that is, the less dissolves.", "Relaxing moves the nearest atoms: 3 N by 0.03 Å inwards on average. By the cell's stress and the host's bulk modulus, each atom of W would shrink the crystal by 0.9 Å³, or 8% of a mean atom's volume. The W has next to no moment."]}, "run_times": {"this_property": ["Choice of a supercell: 3 s on 16 vCPUs (Intel Xeon).", "r²SCAN single point, 3 runs (6 atoms, 2,592 k-points): 24 to 29 s each on 4 vCPUs (AMD EPYC), summing to 80 s.", "r²SCAN single point, 6 runs (72 atoms): from 65 s (3×3×3 k-mesh, spin-polarised) to 4.3 min (6×6×6 k-mesh) on 16 vCPUs (AMD EPYC), summing to 15 min.", "r²SCAN relaxation in a fixed cell, 6 runs (72 atoms, 3×3×3 k-mesh): from 45 s (5 steps) to 2.2 min (10 steps) on 16 vCPUs (AMD EPYC), summing to 6.3 min.", "Together these used 5.7 vCPU-hours.", "Its runs, timed or not, include those on the perfect crystal, but not any shared ones behind its elements' energies and its competing phases."]}}